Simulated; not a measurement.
{"formula": "Mg3Ga2Sn2", "space_group": "C2/m", "property": "electric field gradients and quadrupole couplings", "method": {"name": "r²SCAN", "program": "dft", "known_error": "In our tests on 74 crystals, 83 quadrupole couplings of various elements lay typically 10% from the measured ones, and within 25% four times in five, though small ones can be far off."}, "notes": ["The gradients are for atoms at rest. Vzz is the tensor's principal value of largest size. A coupling is the size of eQVzz/h, for the isotope's tabulated quadrupole moment Q (Stone, IAEA, INDC(NDS)-0833, 2021). A site's number counts its element's sites in the structure's order.", "Spin–orbit coupling is left out, which can move the gradients at and beside Sn. In our tests it moved some heavy elements' by next to nothing, and Bi's in Bi₂Se₃ by over half.", "The remaining notes are on the crystal's structure and ground state.", "r²SCAN puts grey tin, the reference for Sn, about 0.1 eV per atom too far below white tin, the metal (against the real difference in Mehl et al., arXiv:2010.07168). So a metal's formation energy can be about 0.1 eV too high for each Sn atom, as our fit to measured intermetallics also finds, with a wide scatter. That changes its energy above the hull only where elemental Sn is a competing phase."], "caution": "Some of these results are doubtful; see the notes after them.", "values": {"sites": {"Mg1": {"Vzz_1e21_V_per_m2": -0.87, "asymmetry": 0.21, "isotope": "25Mg", "quadrupole_coupling_size_MHz": 4.2, "highest_NQR_line_MHz": 1.25}, "Mg2": {"Vzz_1e21_V_per_m2": -0.68, "asymmetry": 0.46, "isotope": "25Mg", "quadrupole_coupling_size_MHz": 3.25, "highest_NQR_line_MHz": 0.939}, "Ga": {"Vzz_1e21_V_per_m2": -1.51, "asymmetry": 0.93, "Vzz_axis": "towards a neighbouring Mg", "isotope": "69Ga", "quadrupole_coupling_size_MHz": 6.24, "highest_NQR_line_MHz": 3.54}, "Sn": {"Vzz_1e21_V_per_m2": 2.92, "asymmetry": 0.33}}}, "structure": {"cell": {"a": 14.397, "b": 4.293, "c": 5.261, "beta": 92.54}, "sites": [["Mg", "2a", 0, 0, 0], ["Mg", "4i", 0.2804, 0, 0.2686], ["Ga", "4i", 0.0911, 0, 0.5156], ["Sn", "4i", 0.3696, 0, 0.7922]], "relaxed_in": "r²SCAN", "starting_structure": "a calculated one from the Alexandria database"}, "ground_state": {"method": "r²SCAN", "program": "dft", "energy_above_hull_meV_per_atom": 90, "magnetic_order": "none"}, "notes_on_the_results": {"notes": ["By Löwdin's projections, Ga's p orbital along the axis of Vzz holds 0.87 electrons, and the two across it 0.82 each on average. These counts move charge from anions to cations, so they compare only between sites with like neighbours, and to about 0.03 electron. In our tests an imbalance of under 0.2 electron followed the gradient poorly.", "At Mg1, Mg2 and Sn, a coarser mesh of k-points may change the gradient by up to a quarter, or by 0.04 × 10²¹ V/m² where it is small.", "Where the asymmetry is near 1, Vzz's sign and axis say little."]}, "run_times": {"this_property": ["r²SCAN single point with electric field gradients, 2 runs (7 atoms): 6 s (1,200 k-points) and 40 s (2,560 k-points) on 16 vCPUs.", "r²SCAN single point (7 atoms, 576 k-points): 6 s on 16 vCPUs (AMD EPYC).", "Together these used 14 vCPU-minutes."]}}